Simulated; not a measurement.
{"film": "amorphous In–Ga–Zn oxide (In:Ga:Zn = 3:2:1)", "defect": "one added H", "method": "Plane-wave PAW DFT in VASP 6.6.1, with the potentials In_d, Ga_d_GW, Zn, O and H, at 450 eV, in a periodic amorphous cell of about 72 metal atoms, made self-consistent at the one k-point (¼, ¼, ¼). Each run begins with a rough one in PBEsol, which in a charged cell gives a BRMIX warning, as it starts from neutral atoms. Every run is a single point at a structure that r²SCAN relaxed in our DFT code, in a cell that a learned potential had quenched. A defect's structure is a minimum from a search about one site. It needn't be the lowest there, nor its charge the stable one. The cell has one defect for about 100 O, and a uniform background cancels any charge. Its O are matched to the perfect film's by the least movement, which also names any vacant site, and a distance from the defect is from the nearest of that site and its H. r²SCAN and LAK are meta-GGAs, and HSE06 is a screened hybrid. A shift is a core electron's binding energy, as XPS sees it, less its element's mean in the perfect cell. An initial-state shift has no hole, and is that of the depth of r²SCAN's 1s level, for the metals too. A shift with the hole comes from the cost in total energy of taking an electron from one atom's O 1s, In 3d, Ga 2p or Zn 2p shell and out of the cell, while the valence electrons relax, without spin, and the atoms and the other core electrons are held. That cost less the 1s level's depth is set against its mean over eight O, or two atoms of that metal, drawn at random from the perfect cell, and the difference is added to the initial-state shift. A defect's cell is aligned with the perfect one on the levels of the half of the atoms that lie furthest from the defect. The atoms described are any hydroxyl's O, the nearest metal to any H on metal and, where electrons are trapped, the nearby metal or pair of metals whose spheres gain most s electrons in r²SCAN. Beside an H, those must also match the metals that hold the electrons in our DFT code. If that leaves no O or no metal, the most changed one is added, which is that within 4 Å whose 1s level the defect moves most, up or down. In, Ga and Zn count as bonded to O within 2.65, 2.35 and 2.5 Å, and to H within 2.45, 2.2 and 2.25, and H to O within 1.3.", "film's_making": "The film is modelled by 8 cubic, periodic and stoichiometric cells of 174 atoms, with no surface and no hydrogen of their own. A learned potential cooled each from a melt, at 10 K/ps from 1,900 to 700 K, at no pressure. r²SCAN relaxed the cells to zero pressure, though a cube keeps a shear stress of about 1 GPa, and aged them: it put a vacancy (neutral, and +2) or a proton at each O, or a hydride beside each metal atom, relaxed, undid that and relaxed again, and kept any form that was over 0.04 eV lower with no O–O or metal–metal bond. A wider search can still find lower ones. A sputtered or ALD film isn't made so, and its structure may differ.", "known_errors": "An initial-state shift can have the wrong sign beside a defect: in our first 450 or so defects, r²SCAN's hole added 0.4 to 1.0 eV at a hydroxyl, and took 0.3 to 1.0 eV from a metal with trapped electrons, 0.2 ± 0.1 from a hydride's metal and 0.1 ± 0.2 from an O beside a vacancy. Beside a charged defect that was alone, with no free carriers, the shifts would be roughly 0.2 eV higher for each positive charge and lower for each negative one, which can be 100% of them, and that isn't added. The few drawn atoms leave the zero of the shifts with a hole unsure by about 0.04 eV, or 8% of a shift of 0.5 eV. In five defects' cells, a cutoff of 600 eV or four k-points moved r²SCAN's shifts by at most 0.01 eV, or 2% of their mean size. Between gases, such shifts were within about 5% of those of PySCF with all electrons, though each metal had only two or three gases. No larger cell was tried, and no second code has repeated a film.", "lab_check": "Against hydroxyls' measured O 1s shifts in eight crystalline hydroxides and oxyhydroxides, r²SCAN's were 14% (0.16 eV) off on average, mostly too small, which passes our bar of 25%. LAK's and HSE06's were 12% off. In amorphous InGaZnO₄, ZnGa₂O₄ and ZnAl₂O₄, seven separations of O 1s from a metal's line, less the same in that metal's own oxide, were 92% (0.23 eV) off in r²SCAN, which misses that bar, though the sources themselves scatter by 0.1 to 0.3 eV. The shifts of metal–metal bonds in GaSe and InSe had the right sign and were 33% too small, but are too few for a test. No shift at a vacancy or a hydride was checked.", "series": "XPS shifts: added H atoms in amorphous In–Ga–Zn oxide (In:Ga:Zn = 3:2:1)", "cell": {"name": "cell 3, site 118", "atoms_with_no_defect": "In36 Ga24 Zn12 O102", "side_Å": 12.99, "film's_density_g/cm³": 6.15}, "charge": "−1", "hydrogen_is": "a hydroxyl", "atoms_within_4_Å_of_the_defect_or_described_below,_by_their_numbers_in_this_cell,_xyz_in_Å": "H 174: 0.00 0.00 0.00; O 161: 0.62 0.19 0.74; O 152: -0.94 -0.31 -1.68; Ga 36: 0.29 1.62 1.81; O 168: -0.50 -2.11 1.73; O 104: -0.19 2.52 -1.15; In 29: 1.46 -1.48 1.90; In 2: -2.86 -0.55 -0.76; O 79: -2.74 -0.07 1.27; O 74: 2.76 -0.47 -1.17; In 18: -0.15 1.34 -2.87; Ga 57: -0.70 -2.01 -2.38; O 118: 0.29 -3.01 -1.11; O 108: -1.40 2.18 2.15; O 99: 1.50 2.82 1.21; Ga 41: -2.12 -1.41 2.30; O 95: -2.35 -2.61 -1.07; Ga 42: 2.33 -0.43 -2.96; In 3: -1.22 -3.65 0.43; O 148: 0.74 -1.20 -3.61; Ga 54: -1.56 3.61 -0.55; In 35: 1.81 3.45 -0.79; In 1: 3.94 -0.36 2.51", "about_this_form": ["In r²SCAN this form's highest filled level lies over the conduction edge or within 0.3 eV of it, so in a larger cell the band may take its electrons.", "Its H is bonded as at charge +1, and metals nearby trap the two further electrons. Except in Ga-rich films with no In, such forms nearly always lie over their site's form at +1 in HSE06, even with the Fermi level at the conduction edge.", "The film doesn't go back once this defect is undone, so its changes include a lasting rearrangement."], "atoms": [{"line": "O 1s of atom 161", "is": "a hydroxyl's O", "neighbours_(and_how_many_O_each_metal_has)": "Ga at 1.82 Å (4 O), In at 2.20 Å (4 O); H at 0.979 Å", "from_the_defect_Å": 0.98, "in_the_perfect_film": "Ga at 1.87 Å (4 O), Zn at 2.14 Å (4 O), In at 2.14 Å (6 O), In at 2.21 Å (6 O)", "moved_from_there_Å": 1.57, "initial-state_shift_in_r²SCAN_eV": 0.31, "of_which_the_change_from_the_perfect_film_eV": -0.15, "shift_with_the_hole_eV": {"r²SCAN": 0.95, "LAK": 1.03, "HSE06": 0.95}}, {"line": "In 3d of atom 1", "is": "a metal with a share of the trapped electrons", "neighbours": "O at 2.15, 2.21, 2.28 and 2.58 Å; nearest metal In at 2.79 Å", "from_the_defect_Å": 4.69, "in_the_perfect_film": "O at 2.11, 2.12, 2.20, 2.21, 2.24 and 2.64 Å; nearest metal Zn at 3.07 Å", "moved_from_there_Å": 0.4, "s_electrons_gained_in_r²SCAN": 0.16, "initial-state_shift_in_r²SCAN_eV": 0.6, "of_which_the_change_from_the_perfect_film_eV": 0.23, "shift_with_the_hole_eV": {"r²SCAN": -0.07, "LAK": -0.07, "HSE06": -0.1}}, {"line": "In 3d of atom 29", "is": "a metal with a share of the trapped electrons", "neighbours": "O at 2.07, 2.17, 2.20 and 2.27 Å; nearest metal In at 2.79 Å", "from_the_defect_Å": 2.82, "in_the_perfect_film": "O at 2.07, 2.14, 2.16, 2.24, 2.25 and 2.62 Å; nearest metal Ga at 3.10 Å", "moved_from_there_Å": 1.21, "s_electrons_gained_in_r²SCAN": 0.14, "initial-state_shift_in_r²SCAN_eV": 0.12, "of_which_the_change_from_the_perfect_film_eV": -0.28, "shift_with_the_hole_eV": {"r²SCAN": -0.48, "LAK": -0.55, "HSE06": -0.52}}], "other_atoms_within_4_Å": {"columns": "the atom (and its neighbours), its distance from the defect in Å, its initial-state shift in r²SCAN, and the change in that from the perfect film, in eV", "rows": ["O 152 (In2Ga) 1.95 -0.12 0.25", "Ga 36 (4 O) 2.44 -0.27 -0.38", "O 168 (In2Ga) 2.77 -0.41 -0.20", "O 104 (In2Ga) 2.78 0.17 0.16", "In 2 (5 O) 3.01 -0.08 0.06", "O 79 (In2Ga) 3.02 -0.06 0.19", "O 74 (Ga2Zn, was InGa2Zn) 3.04 0.33 -0.10", "In 18 (5 O) 3.17 0.18 0.17", "Ga 57 (5 O) 3.19 -0.10 -0.12", "O 118 (InGa2, was In2Ga2) 3.22 0.22 -0.48", "O 108 (In2Ga, was In2Ga2) 3.37 -0.58 -0.71", "O 99 (In2Ga) 3.42 -0.27 0.01", "Ga 41 (4 O, was 5 O) 3.43 -0.20 -0.02", "O 95 (In3Ga) 3.68 -0.07 -0.18", "Ga 42 (4 O) 3.79 -0.08 -0.01", "In 3 (6 O) 3.87 0.00 0.02", "O 148 (Ga3) 3.88 0.30 0.03", "Ga 54 (4 O) 3.97 0.39 0.12", "In 35 (5 O) 3.97 0.02 -0.04"]}, "initial-state_shifts_in_r²SCAN_of_the_cell's_101_O_other_than_a_hydroxyl's": {"mean_change_from_the_perfect_film_of_the_10_within_4_Å_eV": -0.1, "greatest_eV": {"here": 0.71, "at_the_same_sites_in_the_perfect_film": 0.74}, "number_over_+0.8_eV": {"here": 0, "at_the_same_sites_in_the_perfect_film": 0}}, "rough_addition_to_the_shifts_beside_the_defect_if_it_were_alone,_with_no_background_or_free_carriers,_as_a_point_charge_in_the_film's_calculated_static_permittivity_eV": -0.19, "mean_seconds_for_one_hole_on_16_vCPUs,_with_the_last_two_starting_from_r²SCAN's_orbitals": {"the start in PBEsol": 239, "r²SCAN": 401, "LAK": 533, "HSE06": 2964}, "run_times": ["r²SCAN ground state, with core levels and field gradients, in VASP, 2 runs (174 to 175 atoms): 830 to 928 s each on 16 vCPUs (AMD EPYC).", "single points with a core hole in r²SCAN, then LAK, then HSE06, in VASP, 3 runs (175 atoms): 3,567 to 5,043 s each on 16 vCPUs (AMD EPYC).", "LAK ground state, with core levels and field gradients, in VASP (175 atoms): 725 s on 16 vCPUs (AMD EPYC).", "HSE06 ground state, with core levels and field gradients, in VASP (175 atoms): 2,788 s on 16 vCPUs (Intel Xeon)."]}